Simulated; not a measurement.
{"formula": "Ba3InRuIrO9", "space_group": "P6_3mc", "property": "Bader charges", "method": {"name": "r²SCAN, with Bader's analysis of the density", "program": "our DFT code", "known_error": "In our tests on over 100 crystals, our DFT code's and VASP's mean charges of an element differed by 0.01 e in the median, and by about 0.3 e at most, in perchlorates, where our DFT code's match a calculation with all the electrons."}, "notes": ["Sites are numbered by element in the order of the structure's list, and are given only where an element's atoms differ by 0.05 e or more.", "A Bader charge is not an oxidation state: in a salt it's usually smaller, and in an alloy it also counts how the atoms share the space.", "Our own script averages the atoms' charges, and gives any maximum of the density on a bond between two like atoms of a non-metal or metalloid to those atoms.", "The values leave out spin–orbit coupling.", "The remaining notes are on the crystal's structure and ground state.", "The magnetic orders were compared without spin–orbit coupling, which is strong on Ru, and can change which is lowest.", "r²SCAN can choose the wrong magnetic order, or give one to a crystal that really has none."], "caution": "The crystal's structure or ground state is in some doubt; see the notes after the results.", "structure": {"cell": {"a": 5.83, "c": 14.35}, "sites": [["Ba", "2a", 0, 0, 0], ["Ba", "2b", "1/3", "2/3", 0.1581], ["Ba", "2b", "1/3", "2/3", 0.8347], ["In", "2a", 0, 0, 0.2486], ["Ru", "2b", "1/3", "2/3", 0.4106], ["Ir", "2b", "1/3", "2/3", 0.5851], ["O", "6c", 0.1737, 0.8263, 0.3353], ["O", "6c", 0.1735, 0.8265, 0.6658], ["O", "6c", 0.4892, 0.5108, 0.4965]], "relaxed_in": "r²SCAN", "starting_structure": "a calculated one from the Materials Project"}, "values": {"mean_charges_e": {"Ba": 1.61, "In": 2.03, "Ru": 1.96, "Ir": 1.75, "O": -1.18}, "charges_of_unlike_sites_e": {"O1": -1.21, "O2": -1.24, "O3": -1.08}, "mean_basin_volumes_Å3": {"Ba": 22.2, "In": 10.7, "Ru": 9.7, "Ir": 11.5, "O": 12.5}}, "ground_state": {"method": "r²SCAN", "program": "our DFT code", "energy_above_hull_meV_per_atom": 10, "magnetic_order": "antiferromagnetic"}, "notes_on_the_results": {"notes": ["The remaining notes are on the crystal's structure and ground state.", "The ground state's band edges weren't searched for again with spin–orbit coupling, so its gap with that may be too wide.", "Without a U, the gap in r²SCAN of a compound with moments on an open d shell can be several times too narrow."]}, "run_times": {"this_property": ["Our DFT code, r²SCAN single point with Bader charges (60 atoms, 72 k-points, spin-polarised): 7.5 min on 16 vCPUs (AMD EPYC)."]}}